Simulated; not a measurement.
{"subject": "Segregation of P in place of Ru to the Σ7 (321)[-111] symmetric tilt boundary of RuAl (CsCl type)", "series": ["Guests in place of Ru at the Σ7 (321)[-111] symmetric tilt boundary of RuAl (CsCl type), in which the guest changes", "P in place of Ru at the grain boundaries of RuAl (CsCl type), in which the boundary changes"], "method": "Plane-wave PAW r²SCAN, at a cutoff of 450 eV, with no spin–orbit coupling, zero-point energy or entropy. The periodic cell has 180 sites and one guest for every 1.00 nm² of the boundary, 9.4 Å from its images. Its size is fixed, and its second boundary, whose atoms are held, is 12.2 Å away. The learned potential PET-MAD proposed forms at the boundary from 52 starts. r²SCAN relaxed 7 of those forms, mostly the likeliest to be lowest. The perfect crystal, in a cell of 128 sites, was searched likewise. Throughout, the perfect crystal included, the guest replaces one Ru atom. It may prefer another sort of site, which isn't compared here. A guest beside a vacancy wasn't tried, and a large one may lie lower there. Relaxations ran to 0.015 eV/Å, looser than the program's default, on 4 k-points with a Gaussian smearing of 0.25 eV. Each energy is a single point on 23 k-points, at a smearing of 0.15 eV, with a search for lower electronic states, extrapolated to no smearing. In those the program solves a few k-points and interpolates to the rest, which isn't its default, and the search's trials take a coarser mesh. The other cells' meshes are about as dense. The other methods are such single points on r²SCAN's lowest structures, scaled to their own volume of RuAl: PBEsol (360 eV, lengths × 0.9975) and RPBE (360 eV, lengths × 1.0131). Neighbours are an element's atoms up to 1.25 times as far as its nearest. A segregation energy is a form's energy less that of the guest's lowest form in the perfect crystal, so a negative one means that the boundary binds it. The perfect crystal's lowest form was also relaxed in r²SCAN in a cell of 432 sites. That changes its lowest energy by -0.10 eV in r²SCAN, and the segregation energies count from there. PBEsol and RPBE take r²SCAN's change. Whether the guest would dissolve or precipitate isn't tested.", "known_errors": "In our tests on 6 cases in conducting compounds, twice the area moved the lowest segregation energy by 0.03 eV on average (3% of the mean size, and at most 0.05 eV), and the change in the work of separation by 0.02 eV on average (2% of the mean size, and at most 0.03 eV). Harder searches on other potentials found a form over 0.05 eV lower, in the bulk or at the boundary, in 1 of 20 random cases, and on the faces in 1 of 20. The wider cells were of NiAl, RuAl and TiN, the searches were in those, ZrN and TaN, and neither had a silicide or an antisite. ", "lab_check": "Too few measurements could be compared to pass or fail our segregation energies in conducting compounds. Against the only one, a loosely measured free energy in NiAl, r²SCAN bound the guest too strongly, by 438% of the measured size.", "clean_boundary": {"method": "r²SCAN", "crystal": "CsCl type", "sigma": 7, "disorientation_deg": 38.21, "energy_J_m2": 1.542, "excess_volume_A": 0.24, "work_of_separation_J_m2": 3.82, "roomiest_hole_radius_A": 1.94, "roomiest_hole_radius_in_the_bulk_A": 1.67, "repeat_in_coincidence_cells": 1, "found_by": "A search of 764 trials on interatomic potentials, ranked by the learned PET-MAD, varied the grains' slide, the boundary's number of atoms and its repeat, at the crystal's composition. r²SCAN relaxed the lowest candidates, and this is the lowest of those that ended soundly, or the simplest that ties with it."}, "in_the_perfect_crystal": [{"form": "in place of Ru", "r²SCAN": {"site_without_the_guest": {"neighbours": "8 Al at a mean 2.58 Å and 6 Ru at a mean 2.98 Å", "Voronoi_volume_A3": 13.3}, "guest_to_neighbours_A": {"Al": [2.57, 2.65, 2.66, 2.7, 2.73, 2.78, 2.79, 2.87], "Ru": [2.71, 2.78, 2.8, 3.04, 3.06, 3.12]}, "guest_Voronoi_volume_A3": 14.4, "largest_move_of_the_host_A": 0.19, "guest_Bader_charge_e": -1.28}}], "at_the_boundary": [{"form": "in place of Ru, on the plane (the tightest site)", "such_places_per_nm2": 3.0, "r²SCAN": {"site_without_the_guest": {"neighbours": "7 Al at a mean 2.55 Å and 5 Ru at a mean 2.84 Å", "Voronoi_volume_A3": 13.1}, "guest_to_neighbours_A": {"Ru": [2.48, 2.55, 2.59, 2.86], "Al": [2.51, 2.52, 2.56, 2.71, 2.71, 2.74, 2.81]}, "guest_Voronoi_volume_A3": 13.3, "largest_move_of_the_host_A": 0.23, "guest_Bader_charge_e": -1.31, "segregation_energy_eV": -1.36}}, {"form": "off its site, 1.1 Å from the plane, with one Ru site left empty 1.8 Å away", "such_places_per_nm2": 3.0, "r²SCAN": {"site_without_the_guest": {"neighbours": "7 Al at a mean 2.58 Å and 5 Ru at a mean 2.89 Å", "Voronoi_volume_A3": 13.6}, "guest_off_that_site_A": 1.76, "guest_to_neighbours_A": {"Ru": [2.27, 2.33, 2.38, 2.48], "Al": [2.3, 2.38, 2.49]}, "guest_Voronoi_volume_A3": 13.4, "largest_move_of_the_host_A": 0.61, "guest_Bader_charge_e": -1.15, "segregation_energy_eV": -1.31}}, {"form": "in place of Ru, 1.1 Å from the plane", "such_places_per_nm2": 3.0, "r²SCAN": {"site_without_the_guest": {"neighbours": "7 Al at a mean 2.57 Å and 6 Ru at a mean 2.92 Å", "Voronoi_volume_A3": 13.4}, "guest_off_that_site_A": 0.63, "guest_to_neighbours_A": {"Ru": [2.3, 2.39, 2.54, 2.71], "Al": [2.54, 2.63, 2.65, 2.77, 2.94]}, "guest_Voronoi_volume_A3": 14.1, "largest_move_of_the_host_A": 0.69, "guest_Bader_charge_e": -0.91, "segregation_energy_eV": -1.27}}, {"form": "in place of Ru, 1.2 Å from the plane", "such_places_per_nm2": 3.0, "r²SCAN": {"site_without_the_guest": {"neighbours": "7 Al at a mean 2.59 Å and 6 Ru at a mean 2.94 Å", "Voronoi_volume_A3": 13.8}, "guest_off_that_site_A": 0.57, "guest_to_neighbours_A": {"Ru": [2.3, 2.39, 2.54], "Al": [2.55, 2.57, 2.67, 2.75, 3.01, 3.18]}, "guest_Voronoi_volume_A3": 14.2, "largest_move_of_the_host_A": 0.36, "guest_Bader_charge_e": -0.95, "segregation_energy_eV": -1.1}}, {"form": "off its site, 1.1 Å from the plane, with one Ru site (the roomiest) left empty 2.7 Å away", "such_places_per_nm2": 3.0, "r²SCAN": {"site_without_the_guest": {"neighbours": "8 Al at a mean 2.74 Å and 7 Ru at a mean 3.22 Å", "Voronoi_volume_A3": 15.6}, "guest_off_that_site_A": 2.73, "guest_to_neighbours_A": {"Ru": [2.14, 2.24, 2.32, 2.4], "Al": [2.26, 2.65, 2.73]}, "guest_Voronoi_volume_A3": 13.3, "largest_move_of_the_host_A": 0.76, "guest_Bader_charge_e": -0.79, "segregation_energy_eV": -1.1}}, {"form": "in place of Ru, 1.3 Å from the plane", "such_places_per_nm2": 3.0, "r²SCAN": {"site_without_the_guest": {"neighbours": "7 Al at a mean 2.59 Å and 6 Ru at a mean 3.05 Å", "Voronoi_volume_A3": 14.2}, "guest_off_that_site_A": 1.45, "guest_to_neighbours_A": {"Ru": [2.32, 2.37, 2.44, 2.53], "Al": [2.34, 2.56, 2.58, 2.86]}, "guest_Voronoi_volume_A3": 14.3, "largest_move_of_the_host_A": 0.59, "guest_Bader_charge_e": -1.06, "segregation_energy_eV": -1.01}}], "lowest_form": {"segregation_energy_eV": {"r²SCAN": -1.36, "PBEsol": -1.31, "RPBE": -1.22}, "agreement": "The methods agree on the sign. In r²SCAN, PBEsol and RPBE the boundary binds the guest. They span 0.14 eV, or 10% of the largest."}, "cohesion": {"method": "The cell is parted at the weakest cut that was found for the clean boundary (others may be as weak) by 13 Å of vacuum, with a dipole correction, and relaxed. The change in the work of separation is the guest's energy on the faces less that in its lowest form at the boundary (Rice and Wang's measure), so a positive one strengthens it and a negative one embrittles it. This is ideal brittle parting, with no plasticity, and it matters only as far as the guest gathers there. r²SCAN relaxed 4 of the potential's forms on the faces.", "lab_check": "Too few measurements could be compared to pass or fail our changes to cohesion in conducting compounds. r²SCAN had the right sign for 0 of 2 guests that mechanical tests find to strengthen NiAl's boundaries, or for 2 of 2 with the guest left where the cut finds it. No other compound was checked.", "doubts": ["Some of these results are doubtful; see the notes after them."], "with_the_guest_in_its_lowest_form_on_or_just_under_either_face": {"form": "0.5 Å beyond the outermost plane of a face that ends in Al and Ru, with one Ru site left empty 2.7 Å away", "r²SCAN": {"site_without_the_guest": {"neighbours": "5 Al at a mean 2.59 Å and 3 Ru at a mean 2.79 Å"}, "guest_off_that_site_A": 2.73, "guest_to_neighbours_A": {"Ru": [2.2, 2.22], "Al": [2.75, 2.81, 3.37]}, "largest_move_of_the_host_A": 0.27, "guest_Bader_charge_e": -0.38, "change_in_work_function_eV": -0.01, "segregation_energy_eV": -3.01}, "change_in_work_of_separation_eV_per_guest": {"r²SCAN": -1.65, "PBEsol": -1.68, "RPBE": -1.7}, "at_this_coverage": {"r²SCAN": {"J_m2": -0.26, "percent_of_the_clean_work": -6.9}}, "agreement": "The methods agree on the sign. In r²SCAN, PBEsol and RPBE it lowers the work of separation of the boundary. They span 0.05 eV, or 3% of the largest."}, "with_the_guest_left_where_that_cut_finds_it": {"form": "in place of Ru, in the outermost plane of a face that ends in Al and Ru", "r²SCAN": {"site_without_the_guest": {"neighbours": "5 Al at a mean 2.59 Å and 3 Ru at a mean 2.79 Å"}, "guest_to_neighbours_A": {"Al": [2.48, 2.56, 2.68, 2.71, 2.72], "Ru": [2.54, 2.57, 2.95]}, "largest_move_of_the_host_A": 0.11, "guest_Bader_charge_e": -1.29, "change_in_work_function_eV": 0.01, "segregation_energy_eV": -2.94}, "change_in_work_of_separation_eV_per_guest": {"r²SCAN": -1.58, "PBEsol": -1.66, "RPBE": -1.52}, "at_this_coverage": {"r²SCAN": {"J_m2": -0.25, "percent_of_the_clean_work": -6.6}}, "agreement": "The methods agree on the sign. In r²SCAN, PBEsol and RPBE it lowers the work of this parting, which isn't the easiest. They span 0.14 eV, or 8% of the largest."}, "notes_on_the_results": {"doubts": ["In r²SCAN, on the faces, the cell without the guest is magnetic, which may be an artefact."]}}, "structure": {"about": "The lowest form at the boundary, relaxed in r²SCAN, in Å, from the guest outwards. The boundary is normal to z.", "cell": [[8.611, -6.444, 0.0], [6.889, 6.444, 0.0], [0.0, 0.0, 24.395]], "atoms": "P 0.00 0.00 0.00; Ru 1.42 -0.12 2.03; Al -1.00 -0.32 -2.28; Al 0.90 -2.34 -0.29; Ru 1.55 -0.29 -2.00; Al -1.12 -0.10 2.29; Ru -1.61 -2.02 -0.04; Al -2.70 0.26 0.05; Al 2.70 0.23 0.03; Al 0.94 2.15 -1.41; Al 0.76 2.29 1.44; Ru -1.60 2.00 -1.27; Ru -1.82 2.25 1.33; Ru -0.06 -2.37 2.80; Ru 0.02 -2.57 -2.80; Ru -0.02 1.55 -3.69; Ru 3.42 -2.18 -0.08; Ru -3.50 -0.33 -2.12; Ru -0.14 1.76 3.71; Ru -0.01 4.22 -0.09; Ru 3.34 2.26 1.31; Ru -3.64 -0.11 2.21; Ru 3.51 2.12 -1.30; Al 2.53 -2.40 2.84; Al -0.98 -4.17 1.39; Al -2.62 -2.39 2.88; Al -2.53 -2.57 -2.88; Al 2.62 -2.56 -2.82; Al 4.03 -0.11 2.28; Al 0.68 -0.56 4.55; Al 0.80 -0.75 -4.51; Al -0.82 -4.40 -1.39; Ru 1.63 -4.22 1.32; Al 2.56 1.54 -3.69; Al 4.20 -0.32 -2.19; Al 2.43 1.73 3.72; Al -2.60 1.55 -3.69; Al -4.29 -2.16 -0.24; Al -0.81 3.86 -2.84; Al -4.27 2.05 -1.38; Al -2.72 1.76 3.75; Ru 1.79 -4.42 -1.34; Al -2.59 4.22 -0.28; Ru -1.78 -0.76 -4.57; Ru -1.89 -0.58 4.58; Al -0.90 4.06 2.88; Ru 1.78 3.89 -2.87; Al -4.43 2.24 1.40; Ru 5.19 0.18 0.10; Ru 1.69 4.10 2.82; Ru -5.26 0.17 0.08; Ru 3.24 -0.58 4.53; Ru 3.37 -0.77 -4.48; Ru -3.40 3.85 -2.80; Al 0.72 -4.69 3.74; Al -0.96 -2.86 5.26; Al -0.86 -3.05 -5.24; Al 0.83 -4.91 -3.71; Ru 1.61 -2.85 5.28; Al -0.89 1.10 -6.09; Ru 1.71 -3.05 -5.24; Ru 5.13 -2.37 2.80; Al 0.86 -6.24 0.04; Al 0.86 3.40 -5.25; Al -1.00 1.29 6.12; Al -4.37 -0.74 -4.55; Ru 1.68 1.09 -6.08; Al 0.76 3.60 5.26; Ru 1.58 1.28 6.10; Al -4.48 -0.56 4.60; Ru 5.03 1.74 3.72; Ru -1.74 3.40 -5.25; Al -6.11 -0.32 -2.22; Ru 5.14 1.55 -3.70; Ru -5.19 1.56 -3.71; Ru -1.84 3.59 5.30; Al -6.28 -0.09 2.30; Ru -5.29 1.76 3.74; Ru -3.56 -2.87 5.28; Ru -3.46 -3.05 -5.26; Ru 6.65 -0.11 2.21; Ru -0.16 -1.03 6.94; Ru -0.07 -1.21 -6.92; Ru -3.48 1.10 -6.08; Ru 6.82 -0.34 -2.13; Ru -3.59 1.29 6.12; Ru -0.06 5.67 -4.53; Al 4.21 -2.84 5.26; Al 2.40 -1.02 6.95; Al 4.30 -3.03 -5.23; Al 5.83 -0.57 4.59; Ru -0.18 5.87 4.57; Al 2.50 -1.22 -6.92; Al 4.16 1.27 6.10; Al 4.26 1.08 -6.08; Al 5.95 -0.76 -4.52; Al -2.68 -1.22 -6.95; Al -2.76 -1.03 6.95; Ru -0.15 -5.16 6.12; Ru -0.04 -5.36 -6.09; Ru -0.01 2.96 -7.64; Ru -0.12 3.14 7.68; Al 0.75 -3.32 7.66; Al 0.86 -3.50 -7.61; Al 0.81 0.63 -8.46; Ru -1.84 -3.31 7.67; Al 2.58 2.94 -7.61; Al -2.59 2.95 -7.61; Al 0.73 0.84 8.49; Ru -1.73 -3.49 -7.64; Ru 5.00 -1.03 6.95; Al 2.47 3.12 7.66; Al -6.07 1.09 -6.09; Ru 5.09 -1.21 -6.91; Ru -1.79 0.63 -8.48; Al -2.70 3.13 7.67; Ru -1.87 0.82 8.50; Al -0.95 5.23 -6.94; Ru -5.24 -1.21 -6.93; Al -6.17 1.29 6.12; Ru -5.33 -1.03 6.96; Al -1.04 5.42 6.96; Ru 3.32 -3.30 7.67; Ru 3.44 -3.49 -7.64; Ru 3.38 0.63 -8.47; Ru 3.30 0.82 8.50; Al -1.08 -1.51 9.35; Al -1.01 -1.67 -9.34; Al -4.36 0.63 -8.46; Ru 1.51 -1.50 9.37; Al -4.44 0.84 8.50; Ru 1.57 -1.70 -9.39; Ru -3.66 -1.50 9.37; Ru -3.60 -1.70 -9.40; Al -0.77 2.49 -9.91; Ru 1.58 -5.62 8.50; Al 4.08 -1.51 9.35; Al 4.16 -1.67 -9.33; Al 5.89 0.83 8.50; Al 5.97 0.62 -8.46; Al -0.91 2.68 10.00; Ru 1.78 2.49 -10.02; Al 0.71 4.77 -9.34; Ru 1.65 2.69 10.08; Al 0.64 4.93 9.36; Ru -1.88 4.74 -9.40; Ru -0.07 -3.75 10.08; Ru 0.06 -3.95 -10.02; Ru -1.93 4.95 9.38; Ru -3.39 2.49 -10.02; Ru -0.21 0.28 10.89; Ru -0.11 0.14 -10.90; Al 2.53 -3.76 10.00; Ru -6.96 0.63 -8.48; Al 2.68 -3.96 -9.91; Al -2.64 -3.76 10.00; Ru -3.52 2.69 10.08; Al 2.40 0.29 10.82; Al 2.50 0.10 -10.81; Al 4.40 2.49 -9.91; Al -2.67 0.10 -10.81; Al -2.77 0.29 10.82; Ru 4.96 0.28 10.89; Ru 5.06 0.14 -10.90; Ru -5.28 0.14 -10.90; Ru -5.38 0.28 10.89; Al 0.74 -1.86 11.98; Al 0.67 2.15 -12.17; Ru -1.84 -1.90 12.11; Ru -1.88 2.19 -12.11; Al 0.68 -6.15 10.82; Al 0.78 -6.34 -10.81; Ru 3.33 -1.90 12.11; Ru 3.28 2.19 -12.11; Al -4.43 -1.86 11.98; Ru 1.56 -4.26 -12.11; Ru -0.12 4.54 12.11; Al -1.06 -4.30 -12.17; Al -2.70 4.58 11.98; Al -4.50 2.15 -12.17"}, "run_times": ["relaxations with the learned potential PET-MAD, which propose the guest's sites, 3 runs (128 to 180 atoms): 92 to 216 s each on 16 vCPUs (AMD EPYC, Intel Xeon).", "r²SCAN relaxation, 16 runs (128 to 180 atoms): 60 to 1,190 s each on 8 vCPUs (AMD EPYC, Intel Xeon).", "r²SCAN single point, with a search for lower electronic states, in the DFT code, 9 runs (128 to 180 atoms): 162 to 2,858 s each on 16 vCPUs (AMD EPYC, Intel Xeon).", "PBEsol stresses of the perfect crystal, for its lattice, in the DFT code (2 atoms): 5 s on 16 vCPUs (AMD EPYC).", "PBEsol single point, with a search for lower electronic states, in the DFT code, 4 runs (128 to 180 atoms): 17 to 27 s each on one H200.", "RPBE stresses of the perfect crystal, for its lattice, in the DFT code (2 atoms): 5 s on 16 vCPUs (AMD EPYC).", "RPBE single point, with a search for lower electronic states, in the DFT code, 3 runs (128 to 180 atoms): 16 to 36 s each on one H200.", "RPBE single point, with a search for lower electronic states, in the DFT code, 3 runs (128 to 180 atoms): 21 to 52 s each on one H100.", "PBEsol single point, with a search for lower electronic states, in the DFT code (180 atoms): 575 s on 16 vCPUs (Intel Xeon).", "RPBE single point, with a search for lower electronic states, in the DFT code (180 atoms): 357 s on 16 vCPUs (AMD EPYC).", "r²SCAN relaxation (180 atoms): 804 s on 16 vCPUs (AMD EPYC).", "r²SCAN relaxation, 8 runs (180 to 432 atoms): 22 to 63 s each on one H100.", "r²SCAN single point, with a search for lower electronic states, in the DFT code, 2 runs (128 to 180 atoms): 28 to 51 s each on one H200.", "r²SCAN single point, with a search for lower electronic states, in the DFT code, 5 runs (128 to 432 atoms): 31 to 188 s each on one H100.", "PBEsol single point, with a search for lower electronic states, in the DFT code, 2 runs (180 atoms): 33 to 39 s each on one H100."]}